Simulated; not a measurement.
{"formula": "Sc6PdAs2S3", "space_group": "C2/m", "property": "plasma frequency and Fermi velocity", "method": {"name": "r²SCAN", "program": "The DFT code and BoltzTraP2 26.3.1", "known_error": "In our tests on 28 metals, its plasma frequencies missed the measured ones by 13% in the median and were mostly too high, most of all in the magnets Fe and FeSn, at 1.7 and 2.6 times the measured."}, "notes": ["BoltzTraP2 interpolated the bands from 1897 irreducible k-points. The sums over the Fermi surface are at 300 K, without spin–orbit coupling. The plasma frequency is Drude's, unscreened. All electrons are taken to have one mean free path λ, which isn't calculated. Correlations that make electrons heavier are left out."], "values": {"plasma_frequency_eV": 2.61, "rms_fermi_velocity_1e5_m_per_s": 3.3, "resistivity_times_mean_free_path_1e-16_ohm_m2": 25.9, "lowest_plasma_frequency_eV": 1.95, "highest_plasma_frequency_eV": 3.21, "resistivity_times_mean_free_path_along_best_axis_1e-16_ohm_m2": 18.9, "resistivity_times_mean_free_path_along_worst_axis_1e-16_ohm_m2": 41.4}, "structure": {"cell": {"a": 16.536, "b": 3.747, "c": 7.616, "beta": 104.6}, "sites": [["Sc", "4i", 0.168, 0, 0.5819], ["Sc", "4i", 0.1693, 0, 0.0802], ["Sc", "4i", 0.4966, 0, 0.2542], ["Pd", "2a", 0, 0, 0], ["As", "4i", 0.336, 0, 0.6716], ["S", "2c", 0, 0, 0.5], ["S", "4i", 0.3314, 0, 0.1686]], "relaxed_in": "r²SCAN", "starting_structure": "a calculated one from the Alexandria database"}, "ground_state": {"method": "r²SCAN", "program": "dft", "energy_above_hull_meV_per_atom": 71, "magnetic_order": "none"}, "notes_on_the_results": {"notes": ["The plasma frequency is 3.21 eV along b, 2.52 at 6° from the normal to the ab plane and 1.95 at 6° from a, with a root mean square of 2.61. On their own k-mesh, these sums have 0.46 states per eV and atom at the Fermi level.", "The resistivity times λ is 18.9 × 10⁻¹⁶ Ω m² along b, 25.9 normal to the ab plane and 41.4 along a, with a harmonic mean of 25.9."]}, "run_times": {"this_property": ["r²SCAN single point with band energies, 7 runs (12 atoms, 225 k-points): from 12 s (bands at 112 k-points) to 53 s (bands at 1,897 k-points) on 16 vCPUs, summing to 3.1 min.", "BoltzTraP2, band interpolation and Boltzmann transport, 4 runs (12 atoms): from 2 s (4 bands, 112 irreducible k-points) to 21 s (5 bands, 1,897 irreducible k-points) on 4 vCPUs (AMD EPYC), summing to 31 s.", "Together these used 52 vCPU-minutes."]}}